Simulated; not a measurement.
{"formula": "Li2MgZnF6", "space_group": "R3", "property": "relaxed structure and formation energy", "method": {"name": "r²SCAN", "program": "dft", "known_error": "On oxides and halides in our tests, it missed measured formation enthalpies by 0.07 eV per atom and volumes by 1% on average. Its competing phases and elements may have used any of our builds. Put on one zero, their energies agreed within 0.13 meV per atom in nine of ten, but about one magnetic run in fifty ended in another state."}, "notes": ["A learned potential took the relaxation's first steps, and DFT finished it. No distortion of lower symmetry was looked for, except any that an order of spins or orbitals brings, so the crystal may be unstable against one.", "The hull is built from a list of measured and predicted phases of these elements, in the same method. Most of those were relaxed by a learned potential and then loosely by DFT, which in a few left the potential's cell as it was.", "A label such as Li1 counts that element's sites, in the structure's order.", "The formation energy is relative to bcc Li, hcp Mg, hcp Zn and F₂ molecules.", "Our list of phases has no other structure of this formula, so none was compared.", "The gap of a halide in r²SCAN is typically 25 to 35% too narrow, by our tests."], "values": {"formation_energy_eV_per_atom": -3.185, "energy_above_hull_meV_per_atom": 11, "cohesive_energy_eV_per_atom": 4.35, "band_gap_eV": 6.6, "gap_is_direct": false, "least_direct_gap_eV": 6.65, "density_g_per_cm3": 3.6, "volume_Å3_per_atom": 10.04, "magnetic_order": "none", "dimensions_of_bonding": 3, "is_polar": true, "nearest_neighbours_Å": {"Li–F": 1.92, "Mg–F": 1.96, "Zn–F": 1.99}, "neighbours": {"Li1": "6 F (3 at 1.93 and 3 at 2.15 Å) [LiF₆ octahedron, uneven bonds, angles 78 to 104°]", "Li2": "6 F (3 at 1.92 and 3 at 2.18 Å) [LiF₆ octahedron, uneven bonds, angles 75 to 105°]", "Mg": "6 F (3 at 1.96 and 3 at 2.01 Å) [MgF₆ octahedron, angles 83 to 98°]", "Zn": "6 F (3 at 1.99 and 3 at 2.07 Å) [ZnF₆ octahedron, angles 82 to 99°]", "F1": "2 Li at 1.92 and 2.15 Å, 1 Mg at 1.96 Å and 1 Zn at 2.07 Å", "F2": "2 Li at 1.93 and 2.18 Å, 1 Zn at 1.99 Å and 1 Mg at 2.01 Å"}, "shortest_distances_of_other_pairs_Å": {"Li–Zn": 2.83, "Li–Mg": 2.84, "Li–Li": 3.67, "Mg–Zn": 3.68}, "lowest_mixture_of_other_formulas": [{"formula": "LiF", "space_group": "Fm-3m", "share_of_atoms": 0.4, "formation_energy_eV_per_atom": -3.171, "structure_is_from": "the Materials Project"}, {"formula": "MgF2", "space_group": "P4_2/mnm", "share_of_atoms": 0.3, "formation_energy_eV_per_atom": -3.835, "structure_is_from": "the Materials Project"}, {"formula": "ZnF2", "space_group": "P4_2/mnm", "share_of_atoms": 0.3, "formation_energy_eV_per_atom": -2.591, "structure_is_from": "the Materials Project"}], "energy_above_that_mixture_meV_per_atom": 11}, "structure": {"cell": {"a": 5.034, "c": 13.719}, "sites": [["Li", "3a", 0, 0, 0], ["Li", "3a", 0, 0, 0.4966], ["Mg", "3a", 0, 0, 0.7038], ["Zn", "3a", 0, 0, 0.2061], ["F", "9b", 0.0254, 0.6738, 0.7738], ["F", "9b", 0.0286, 0.3608, 0.2758]], "relaxed_in": "r²SCAN", "before_relaxation": {"source": "a calculated one from the Alexandria database", "space_group": "R3", "cell": {"a": 5.135, "c": 13.964}, "sites": [["Li", "3a", 0, 0, 0], ["Li", "3a", 0, 0, 0.4964], ["Mg", "3a", 0, 0, 0.7036], ["Zn", "3a", 0, 0, 0.206], ["F", "9b", 0.0275, 0.6769, 0.7734], ["F", "9b", 0.0313, 0.3611, 0.2758]]}}, "notes_on_the_results": {"notes": ["Through its 6 F, Li1 shares a face with 1 Zn, edges with 3 Mg, and corners with 6 Li (Li–F–Li 129 to 130°) and 3 Zn. Through its 6 F, Li2 shares a face with 1 Mg, edges with 3 Zn, and corners with 6 Li (Li–F–Li 129 to 130°) and 3 Mg. Through its 6 F, Mg shares a face with 1 Li, edges with 3 Li, and corners with 3 Li and 6 Zn. Through its 6 F, Zn shares a face with 1 Li, edges with 3 Li, and corners with 3 Li and 6 Mg.", "No moments survive from a start with parallel spins.", "The band gap is indirect, from a point near k = (0, 0, 0.53) to Γ. At their nearest, the two edges' k-points lie 0.24 Å⁻¹ apart. The least direct gap lies at Γ. Here k is in the reciprocal axes of the conventional cell."]}, "run_times": {"relaxation_and_ground_state": ["The learned potential PET-MAD, first guess at the structure, which DFT may not use (10 atoms): 25 s on 4 vCPUs (AMD EPYC).", "r²SCAN single point, 2 runs (10 atoms): 11 s (98 k-points, spin-polarised) and 16 s (432 k-points) on 4 vCPUs (Intel Xeon).", "r²SCAN relaxation (10 atoms, 98 k-points, 5 steps): 11 s on 4 vCPUs (Intel Xeon).", "r²SCAN single point with band energies, 3 runs (10 atoms, 98 k-points): from 8 s (bands at 7 k-points) to 14 s (bands at 91 k-points) on 4 vCPUs (Intel Xeon), summing to 32 s.", "Together these used 6.3 vCPU-minutes."]}}